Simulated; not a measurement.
{"formula": "WMoCr", "space_group": "I4mm", "property": "relaxed structure and formation energy", "method": {"name": "r²SCAN", "program": "dft", "known_error": "On magnetic metals in our tests, it missed measured formation enthalpies by 0.08 eV per atom and volumes by 2% on average. Its competing phases and elements may have used any of our builds. Put on one zero, their energies agreed within 0.13 meV per atom in nine of ten, but about one magnetic run in fifty ended in another state."}, "notes": ["A learned potential took the relaxation's first steps, and DFT finished it. No distortion of lower symmetry was looked for, except any that an order of spins or orbitals brings, so the crystal may be unstable against one.", "The values with spin–orbit coupling rest on a further run, with no atom moved and the spins started along c. All the others leave it out.", "The hull is built from a list of measured and predicted phases of these elements, in the same method. Most of those were relaxed by a learned potential and then loosely by DFT, which in a few left the potential's cell as it was.", "In our tests the cohesive energies of 22 transition metals missed by 0.4 eV per atom on average, and a compound carries its elements' errors in proportion.", "The states at the Fermi level are averaged over about 0.1 eV.", "The formation energy is relative to bcc W, bcc Mo and antiferromagnetic bcc Cr.", "Our list of phases has no other structure of this formula, so none was compared.", "r²SCAN puts the magnetic metals Cr, Fe and Co too low in energy beside many of their compounds, so one that has been made can seem unstable, most of all where that element is among its competing phases. In our tests, the formation energies of CoSb, Co₂P, Zr₂Co, HfCo₂, FeGe, FeSi and Cr₃Si lay about 0.1 to 0.2 eV per atom above measured ones, but those of Pt's alloys with Cr or Fe (CrPt₃, FePt, FePt₃ and Fe₃Pt) lay about as far below."], "caution": "Some of these results are doubtful; see the notes after them.", "structure": {"cell": {"a": 3.07, "c": 9.19}, "sites": [["W", "2a", 0, 0, 0], ["Mo", "2a", 0, 0, 0.326], ["Cr", "2a", 0, 0, 0.6629]], "relaxed_in": "r²SCAN", "before_relaxation": {"source": "a calculated one from the Alexandria database", "space_group": "I4mm", "cell": {"a": 3.082, "c": 9.24}, "sites": [["W", "2a", 0, 0, 0], ["Mo", "2a", 0, 0, 0.3244], ["Cr", "2a", 0, 0, 0.6621]]}}, "values": {"formation_energy_eV_per_atom": 0.151, "energy_above_hull_meV_per_atom": 156, "cohesive_energy_eV_per_atom": 5.54, "band_gap_eV": 0.0, "states_at_fermi_level_per_eV_per_atom": 0.51, "unenhanced_sommerfeld_coefficient_mJ_per_K2_per_mol_of_atoms": 1.21, "density_g_per_cm3": 12.73, "volume_Å3_per_atom": 14.43, "magnetic_order": "antiferromagnetic", "kind_of_order_is_decided_in_this_method": false, "net_moment_μB_per_formula_unit": 0.0, "formation_energy_with_spin_orbit_eV_per_atom": 0.158, "band_gap_with_spin_orbit_eV": 0.0, "states_at_fermi_level_with_spin_orbit_per_eV_per_atom": 0.48, "dimensions_of_bonding": 3, "is_polar": true, "nearest_neighbours_Å": {"Mo–Cr": 2.64, "W–Cr": 2.64}, "neighbours": {"W": "5 Cr (4 at 2.64 and 1 at 3.10 Å), 5 Mo (4 at 2.70 and 1 at 3.00 Å) and 4 W at 3.07 Å", "Mo": "5 Cr (4 at 2.64 and 1 at 3.10 Å), 5 W (4 at 2.70 and 1 at 3.00 Å) and 4 Mo at 3.07 Å", "Cr": "5 W (4 at 2.64 and 1 at 3.10 Å), 5 Mo (4 at 2.64 and 1 at 3.10 Å) and 4 Cr at 3.07 Å"}, "lowest_mixture_of_other_formulas": [{"formula": "WMo", "space_group": "Pm-3m", "share_of_atoms": 0.667, "formation_energy_eV_per_atom": -0.008, "structure_is_from": "OQMD"}, {"formula": "Cr", "share_of_atoms": 0.333}], "energy_above_that_mixture_meV_per_atom": 156}, "notes_on_the_results": {"notes": ["The magnetic order is undecided, since the lowest states are too close to rank with confidence. DFT often gives a metal weak moments that the real one lacks, so this one's may not be real."]}, "run_times": {"relaxation_and_ground_state": ["The learned potential PET-OMat, first guess at the structure, which DFT may not use (3 atoms): 6 s on 4 vCPUs (AMD EPYC).", "r²SCAN single point, 15 runs: from 5 s (3 atoms, 800 k-points, light settings) to 54 s (6 atoms, 400 k-points, spin-polarised, light settings) on 4 vCPUs (Intel Xeon), summing to 4.3 min.", "r²SCAN single point, 3 runs (spin-polarised): from 14 s to 22 s (both of those: 12 atoms, 256 k-points, light settings) on 16 vCPUs (Intel Xeon), summing to 53 s.", "r²SCAN relaxation, 2 runs (3 atoms, 864 k-points, 6 steps): 13 to 20 s each on 4 vCPUs (Intel Xeon).", "r²SCAN relaxation, 4 runs: from 15 s (6 atoms, 432 k-points, spin-polarised, 8 steps) to 25 s (6 atoms, 1,014 k-points, spin-polarised, 4 steps) on 16 vCPUs (Intel Xeon), summing to 76 s.", "r²SCAN single point with band energies (6 atoms, 1,014 k-points, bands at 234 k-points, spin-polarised): 27 s on 16 vCPUs (Intel Xeon).", "r²SCAN single point with density of states (6 atoms, 200 k-points, 1,600-point k-mesh for the density of states, spin-polarised): 51 s on 4 vCPUs (Intel Xeon).", "r²SCAN+SOC single point with density of states (6 atoms, 200 k-points, 1,600-point k-mesh for the density of states): 35 s on 16 vCPUs (Intel Xeon).", "Together these used 74 vCPU-minutes."]}}